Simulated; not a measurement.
{"formula": "KV(SO4)2", "space_group": "C2/m", "property": "Bader charges", "method": {"name": "r²SCAN+U (U = 1 eV on V), with Bader's analysis of the density", "program": "our DFT code", "known_error": "In our tests on over 100 crystals, our DFT code's and VASP's mean charges of an element differed by 0.01 e in the median, and by about 0.3 e at most, in perchlorates, where our DFT code's match a calculation with all the electrons."}, "notes": ["A Bader charge is not an oxidation state: in a salt it's usually smaller, and in an alloy it also counts how the atoms share the space.", "Our own script averages the atoms' charges, and gives any maximum of the density on a bond between two like atoms of a non-metal or metalloid to those atoms.", "The remaining notes are on the crystal's structure and ground state.", "In our tests on oxides, the gap in r²SCAN with a U missed measured ones by 0.5 eV on average, and was about as often too wide as too narrow.", "r²SCAN+U can choose the wrong magnetic order, or give one to a crystal that really has none."], "caution": "The crystal's structure or ground state is in some doubt; see the notes after the results.", "structure": {"cell": {"a": 8.212, "b": 5.167, "c": 7.846, "beta": 94.23}, "sites": [["K", "2a", 0, 0, 0], ["V", "2c", 0, 0, 0.5], ["S", "4i", 0.3711, 0, 0.7011], ["O", "4i", 0.2421, 0, 0.5611], ["O", "4i", 0.3128, 0, 0.8705], ["O", "8j", 0.0225, 0.2673, 0.3186]], "relaxed_in": "r²SCAN+U (U = 1 eV on V)", "starting_structure": "a calculated one from the Materials Cloud three-dimensional crystals database, as copied in the data set Massive Atomic Diversity"}, "values": {"mean_charges_e": {"K": 0.91, "V": 2.08, "S": 4.1, "O": -1.4}, "mean_basin_volumes_Å3": {"K": 20.1, "V": 7.9, "S": 3.5, "O": 15.6}}, "ground_state": {"method": "r²SCAN+U", "program": "our DFT code", "energy_above_hull_meV_per_atom": 0, "magnetic_order": "antiferromagnetic", "kind_of_order_is_decided_in_this_method": false}, "notes_on_the_results": {"notes": ["The basins leave out 3% of the cell, where the density is under 0.001 electrons per bohr³.", "The remaining notes are on the crystal's structure and ground state.", "The magnetic order is undecided, since the lowest states are too close to rank with confidence.", "The gap depends on the order: in r²SCAN+U and on the same k-points, another state, with a net moment of 2.0 μB per formula unit, has a gap that is 0.38 eV narrower."]}, "run_times": {"this_property": ["Our DFT code, r²SCAN+U single point with Bader charges (24 atoms, 128 k-points, spin-polarised): 48 s on 16 vCPUs (AMD EPYC)."]}}